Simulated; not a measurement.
{"formula": "LaMn2Si2C", "space_group": "P4/mmm", "property": "magnetic ground state among collinear orders", "method": {"name": "r²SCAN", "program": "dft", "known_error": "On metals of V to Ni other than oxides and halides in our tests, it told rightly whether a magnet has a net moment or is an antiferromagnet in 82 of 96, made strong magnets' net moments 14% too large on average, and gave moments to 13 of 22 that have no magnetic order. Its competing phases and elements may have used any of our builds. Put on one zero, their energies agreed within 0.13 meV per atom in nine of ten, but about one magnetic run in fifty ended in another state."}, "notes": ["The moments are spins alone, and a site's is that within a sphere whose radius is about 0.4 of its atom's shortest bond.", "Plain r²SCAN's moments in the antiferromagnetic metals that we tested were about right where the measured ones are large, but 1 to 2 μB too high where those are about 2 μB or less. Plain r²SCAN also gives moments, small or large, to many metals that have no magnetic order."], "caution": "Some of these results are doubtful; see the notes after them.", "structure": {"cell": {"a": 4.083, "c": 5.447}, "sites": [["La", "1a", 0, 0, 0], ["Mn", "2e", 0, 0.5, 0.5], ["Si", "2h", 0.5, 0.5, 0.2309], ["C", "1b", 0, 0, 0.5]], "relaxed_in": "r²SCAN", "starting_structure": "a calculated one from the Alexandria database"}, "values": {"magnetic_order": "antiferromagnetic", "kind_of_order_is_decided_in_this_method": true, "net_moment_μB_per_formula_unit": 0.0, "site_moments_μB": {"Mn": [2.58, -2.58], "Si": [0.06, -0.06, 0.0]}, "list_of_orders": [{"order": "spins opposed in half of the Mn–Mn pairs at 2.88 Å, all of the other Mn–Mn pairs at 4.07 Å and all of the Mn–Mn pairs at 5.50 Å", "energy_meV_per_magnetic_atom": -7.4}, {"order": "the ground state's order (spins opposed in half of the Mn–Mn pairs at 2.88 Å, none of the other Mn–Mn pairs at 4.07 Å and all of the Mn–Mn pairs at 5.50 Å)", "energy_meV_per_magnetic_atom": -5.9}, {"order": "parallel spins", "energy_meV_per_magnetic_atom": 0}, {"order": "spins opposed in all of the Mn–Mn pairs at 2.88 Å, none of the other Mn–Mn pairs at 4.07 Å and none of the Mn–Mn pairs at 5.50 Å", "energy_meV_per_magnetic_atom": 64}]}, "ground_state": {"method": "r²SCAN", "program": "dft", "energy_above_hull_meV_per_atom": 107}, "notes_on_the_results": {"notes": ["By their coarse meshes of k-points, the list's energies can be several meV off.", "Spins are opposed in half of the Mn–Mn pairs at 2.89 Å and in half at 4.08 Å.", "This is the lowest state found from 16 collinear starts. The list's distances and energies, per Mn, are from rougher runs with fewer k-points, on the structure relaxed from parallel spins. With the two compared states relaxed and with the full k-points, this state lies 31 meV per Mn below parallel spins. The order that is lowest in the list ends 23 meV per Mn above this one. The list leaves out further states, from +0.2 up.", "In its magnetic order, a distortion shifts atoms by up to 0.05 Å, which is averaged out in the structure that is given."]}}